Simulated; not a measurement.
{"material": "amorphous SiO₂/largely crystalline HfO₂ with an oxide layer of Sc, at 10.9×10¹⁴ cations/cm²", "family": "thinner and thicker dipole layers between amorphous silica and largely crystalline hafnia", "design": {"dopant": "Sc", "codopant": null, "share": 50, "cations": 12}, "added_cations_1e14_per_cm2": {"Sc": 10.88}, "method": "Learned potentials made this structure. NEP89 quenched the two films, and PET-MAD relaxed them, and then, with every mass set to 25 u, melted the middle of the stack at 5000 K, held it at 3200 K for 4.5 ps, cooled it to 1400 K in 9 ps and then to 100 K, and relaxed it. r²SCAN at 500 eV (PAW, Γ point, dipole correction) then relaxed it for up to 12 steps, towards 0.12 eV/Å. Atoms tagged 0 stayed where the potentials put them, and those tagged 2 moved as one body. The undoped stacks' and crystalline oxides' values were calculated beforehand in the DFT code, with the same PAW files. A threshold shift is the vacuum step of a blank, which is the same stack with a layer of HfO₂, less this stack's. The blank's layer has as many cations as this one. What HSE06 adds to the blank is taken from a blank with eight. No cell was tested for whether bonds still join the silica to the hafnia.", "check_against_measurements": "At this dose the method failed its check. With La, Al and Y, mean shifts from the blank were 0.37 V off, where predicting no shift gives 0.29, though the three came out in the measured order. From the stack with no layer, which wasn't the check's zero, they were 0.20 V off. The measured values were interpolated or scaled from other doses, and the other elements and quantities are unchecked at this one. Measured with Sc alone, in other stacks: −0.05 V for a whole film of its oxide, with fixed charge taken out (Adachi et al., ECS Transactions 11(4), 157, 2007).", "limits": "There is no silicon channel, gate metal or fixed charge, and the layer was put at the interface by hand. The potentials have no explicit long-range electrostatics. PET-MAD's energies favour large dipoles more than r²SCAN's do, so it probably exaggerates differences between layers. The slab's free faces can set its gap. The melt's height is fixed by an assumed volume for each oxide, which the added thickness mostly repeats.", "note": "This is one small glass. Its step scatters from glass to glass by 0.6 to 1.2 V, depending on the layer, so only the mean of many is a prediction. A state's shares are as the DFT code divides it among the atoms, and another division would give other shares.", "zero_of_the_shifts": "The blank only adds HfO₂ to HfO₂, which should shift nothing, yet its vacuum step lies 0.41 ± 0.05 V from that of the stack with no layer, for an unknown cause. So the zero of these shifts is unsure by about that much, and those from the blank were mostly more negative than the measured ones. This layer's mean shift is negative from the blank and positive from the stack with no layer, so the calculation doesn't show which way it moves a threshold.", "threshold_shift_of_all_cells_V": {"mean": -0.152, "standard_error": 0.078, "cells": 127, "mean_from_the_stack_with_no_layer": 0.263}, "r2SCAN": {"vacuum_step_hafnia_less_silica_eV": -1.982, "slab_gap_eV": 3.806, "highest_filled_state_shares": {"Si": 0.01, "O": 0.94, "Hf": 0.02, "Sc": 0.03}, "lowest_empty_state_shares": {"Si": 0.0, "O": 0.38, "Hf": 0.61, "Sc": 0.0}, "threshold_shift_V": 0.459, "largest_force_left_eV_per_angstrom": 0.128, "dopants": {"Sc": {"effective_coordination_number": 4.81, "oxygen_bond_angstrom": 2.077, "share_of_its_oxygens_on_Si": 0.33, "share_of_its_oxygens_on_Hf": 0.65}}, "Si_O_Si_bridges": 41, "oxygens_on_one_Si": 14, "O_O_bonds": 0}, "structure_from_the_learned_potentials": {"cell_angstrom": [10.5, 10.5, 30.0], "elements": "Si O O O O O O O O O Si Si O Si O O O O O Si O O Si Si Si O O Si O O O O O Si Si Si Si O O O Si O Si O O Si O Si O O O O O O O Si Si O O Si O Si Si O O Si O O O O O Si Hf Hf O Hf Hf O O O Hf O Hf O O O O O O O O O O O Hf Hf O O O O O O O O O O O Hf O O O Hf O Hf Hf O Hf O O Hf O Hf Hf O O Hf O O Hf O O Hf Hf O Hf O O O Hf O Hf O O Hf Sc O O O O O O O Sc Sc Sc O Sc O O O O Sc Sc Sc O O O O Sc O Sc O Sc Sc", "tags": "010010000000111110100001100110100011110101010110101010110010011000011110111212122212222222211122112221121221121212111212122211122111212111121221111111111111111111111111111111", "positions_angstrom": [[1.001, 0.464, 6.473], [0.923, 9.237, 10.166], [0.733, 9.462, 5.846], [10.414, 1.648, 6.132], [4.745, 7.211, 15.398], [9.079, 9.995, 8.81], [3.467, 5.588, 7.685], [7.79, 6.24, 5.485], [2.524, 7.428, 5.86], [0.857, 7.606, 7.798], [3.625, 1.691, 6.937], [9.263, 5.832, 6.068], [9.882, 2.177, 12.425], [1.486, 8.392, 16.515], [3.917, 0.368, 13.138], [7.926, 3.574, 12.92], [6.27, 5.579, 12.072], [1.061, 4.887, 8.034], [0.862, 10.476, 12.458], [0.24, 6.236, 8.428], [2.949, 3.075, 7.423], [9.174, 3.035, 8.164], [0.988, 7.881, 6.195], [7.051, 5.983, 10.755], [3.377, 2.938, 10.98], [4.939, 6.402, 5.537], [7.831, 2.153, 6.107], [0.62, 1.381, 11.67], [0.119, 6.356, 10.027], [4.55, 7.909, 7.617], [4.569, 2.037, 10.303], [6.599, 3.22, 8.164], [0.977, 0.293, 8.079], [2.572, 4.368, 8.298], [8.179, 2.27, 12.009], [0.07, 10.336, 9.301], [10.028, 6.538, 11.524], [7.578, 9.223, 10.722], [10.41, 6.859, 5.475], [2.776, 8.656, 12.198], [3.802, 6.824, 6.652], [7.988, 2.398, 10.418], [9.294, 2.764, 6.541], [7.776, 4.851, 9.84], [5.089, 1.95, 6.269], [4.209, 9.656, 12.136], [2.902, 4.045, 9.86], [7.906, 3.385, 9.142], [1.998, 2.179, 11.468], [3.947, 0.714, 8.17], [2.428, 9.552, 15.85], [9.305, 6.053, 7.692], [10.446, 1.128, 10.247], [6.349, 5.993, 7.647], [10.332, 5.323, 12.5], [3.726, 4.009, 13.909], [7.565, 9.588, 9.141], [6.233, 4.165, 5.71], [0.205, 7.869, 12.229], [6.339, 5.727, 6.04], [6.504, 0.295, 8.915], [4.936, 0.64, 9.475], [1.222, 9.045, 11.752], [2.498, 0.951, 6.025], [7.126, 8.416, 8.122], [6.422, 2.822, 6.578], [9.533, 4.225, 5.815], [8.391, 6.832, 11.394], [6.005, 6.935, 9.922], [3.917, 3.622, 12.339], [4.444, 10.002, 10.541], [5.906, 7.376, 8.352], [1.816, 8.555, 20.08], [8.858, 2.985, 20.411], [8.412, 1.62, 15.304], [8.78, 7.084, 24.096], [3.647, 5.438, 19.008], [1.776, 8.338, 22.512], [7.42, 6.694, 17.038], [1.78, 0.364, 22.706], [3.529, 9.751, 22.996], [5.279, 8.339, 22.514], [7.036, 5.26, 18.456], [0.032, 5.934, 24.52], [3.529, 3.128, 24.467], [8.779, 5.612, 22.71], [0.029, 8.374, 24.468], [5.278, 3.088, 22.51], [7.025, 3.126, 24.466], [7.028, 8.377, 24.471], [3.53, 0.688, 24.52], [0.286, 7.148, 20.228], [3.976, 1.567, 17.215], [5.554, 6.45, 19.252], [3.529, 4.499, 22.995], [0.029, 9.749, 22.998], [10.395, 5.758, 17.071], [5.168, 9.31, 18.711], [0.03, 3.126, 24.465], [7.028, 0.687, 24.525], [1.78, 3.089, 22.51], [1.718, 4.662, 18.968], [10.395, 4.401, 20.871], [3.53, 5.937, 24.523], [3.629, 4.41, 20.833], [8.778, 8.339, 22.514], [5.281, 0.363, 22.706], [6.774, 0.743, 14.425], [5.714, 1.225, 19.554], [5.278, 5.613, 22.707], [7.028, 9.047, 20.701], [7.029, 9.749, 23.0], [6.895, 3.828, 16.943], [1.781, 7.084, 24.094], [4.857, 3.31, 16.555], [3.561, 9.541, 20.835], [10.321, 0.412, 19.176], [8.778, 0.362, 22.711], [3.28, 7.107, 20.123], [5.28, 1.834, 24.094], [8.441, 6.371, 19.574], [8.779, 1.835, 24.095], [5.279, 7.084, 24.096], [7.028, 5.938, 24.52], [8.622, 4.822, 15.08], [5.138, 2.877, 20.408], [3.316, 1.976, 20.13], [0.03, 0.687, 24.521], [1.78, 1.836, 24.094], [0.025, 9.572, 20.884], [3.464, 4.864, 17.011], [10.385, 5.551, 19.077], [7.028, 4.5, 22.995], [0.225, 2.0, 20.269], [0.03, 4.5, 22.995], [8.936, 3.991, 18.6], [7.021, 3.965, 20.697], [7.501, 7.123, 14.32], [8.956, 8.137, 20.405], [1.782, 5.614, 22.704], [9.09, 10.293, 16.133], [3.525, 8.378, 24.466], [8.778, 3.088, 22.512], [5.078, 8.177, 20.312], [6.869, 5.169, 13.897], [1.763, 7.926, 18.055], [8.086, 9.599, 14.381], [0.303, 3.568, 15.473], [3.165, 2.899, 14.96], [8.37, 1.205, 19.735], [5.141, 4.465, 14.609], [5.417, 8.702, 12.654], [7.397, 8.557, 12.564], [3.282, 7.286, 14.289], [3.756, 0.639, 15.237], [1.742, 7.053, 15.568], [1.795, 3.214, 20.466], [10.339, 8.667, 16.237], [5.147, 3.988, 18.699], [1.754, 10.32, 18.994], [5.538, 1.999, 15.184], [8.995, 6.662, 15.862], [1.686, 4.969, 16.001], [9.858, 3.904, 13.736], [9.932, 1.183, 17.344], [2.717, 5.293, 14.063], [9.02, 9.308, 18.816], [5.387, 9.929, 15.172], [8.972, 3.199, 16.53], [7.303, 1.03, 12.513], [7.028, 10.305, 18.939], [7.372, 9.94, 16.938], [6.321, 8.247, 15.748], [3.803, 0.455, 18.898]]}, "structure_after_r2SCAN": {"cell_angstrom": [10.5, 10.5, 30.0], "elements": "Si O O O O O O O O O Si Si O Si O O O O O Si O O Si Si Si O O Si O O O O O Si Si Si Si O O O Si O Si O O Si O Si O O O O O O O Si Si O O Si O Si Si O O Si O O O O O Si Hf Hf O Hf Hf O O O Hf O Hf O O O O O O O O O O O Hf Hf O O O O O O O O O O O Hf O O O Hf O Hf Hf O Hf O O Hf O Hf Hf O O Hf O O Hf O O Hf Hf O Hf O O O Hf O Hf O O Hf Sc O O O O O O O Sc Sc Sc O Sc O O O O Sc Sc Sc O O O O Sc O Sc O Sc Sc", "tags": "010010000000111110100001100110100011110101010110101010110010011000011110111212122212222222211122112221121221121212111212122211122111212111121221111111111111111111111111111111", "positions_angstrom": [[1.001, 0.464, 6.473], [0.887, 9.25, 10.16], [0.733, 9.462, 5.846], [10.414, 1.648, 6.132], [4.832, 7.21, 15.382], [9.079, 9.995, 8.81], [3.467, 5.588, 7.685], [7.79, 6.24, 5.485], [2.524, 7.428, 5.86], [0.857, 7.606, 7.798], [3.625, 1.691, 6.937], [9.263, 5.832, 6.068], [9.879, 2.199, 12.342], [1.748, 8.495, 16.149], [3.93, 0.361, 12.935], [7.991, 3.708, 12.767], [6.249, 5.686, 12.085], [1.061, 4.887, 8.034], [0.854, 10.52, 12.45], [0.24, 6.236, 8.428], [2.949, 3.075, 7.423], [9.174, 3.035, 8.164], [0.988, 7.881, 6.195], [7.046, 5.998, 10.75], [3.41, 2.904, 10.916], [4.939, 6.402, 5.537], [7.831, 2.153, 6.107], [0.637, 1.417, 11.632], [0.123, 6.426, 10.005], [4.55, 7.909, 7.617], [4.568, 1.968, 10.268], [6.599, 3.22, 8.164], [0.977, 0.293, 8.079], [2.572, 4.368, 8.298], [8.171, 2.32, 11.972], [0.062, 10.349, 9.289], [10.031, 6.595, 11.49], [7.535, 9.22, 10.717], [10.41, 6.859, 5.475], [2.711, 8.655, 12.102], [3.802, 6.824, 6.652], [7.995, 2.368, 10.379], [9.294, 2.764, 6.541], [7.763, 4.846, 9.854], [5.089, 1.95, 6.269], [4.164, 9.581, 12.016], [2.907, 4.03, 9.84], [7.906, 3.385, 9.142], [2.021, 2.223, 11.495], [3.947, 0.714, 8.17], [2.598, 9.779, 15.64], [9.305, 6.053, 7.692], [10.498, 1.165, 10.201], [6.349, 5.993, 7.647], [10.468, 5.372, 12.389], [3.882, 4.043, 13.698], [7.565, 9.588, 9.141], [6.233, 4.165, 5.71], [0.121, 7.937, 12.231], [6.339, 5.727, 6.04], [6.504, 0.295, 8.915], [4.946, 0.594, 9.444], [1.163, 9.075, 11.746], [2.498, 0.951, 6.025], [7.126, 8.416, 8.122], [6.422, 2.822, 6.578], [9.533, 4.225, 5.815], [8.394, 6.824, 11.395], [5.995, 6.932, 9.913], [4.105, 3.618, 12.168], [4.471, 9.893, 10.441], [5.906, 7.376, 8.352], [2.059, 8.622, 19.673], [9.123, 3.051, 19.998], [8.744, 1.851, 14.922], [9.024, 7.149, 23.661], [3.854, 5.537, 18.642], [2.02, 8.404, 22.076], [7.618, 6.81, 16.865], [2.023, 0.429, 22.271], [3.773, 9.816, 22.56], [5.523, 8.404, 22.078], [7.261, 5.288, 18.176], [0.276, 6.0, 24.084], [3.773, 3.193, 24.031], [9.023, 5.677, 22.275], [0.273, 8.439, 24.033], [5.521, 3.153, 22.075], [7.269, 3.192, 24.03], [7.272, 8.442, 24.036], [3.774, 0.752, 24.085], [0.52, 7.252, 19.826], [4.161, 1.654, 16.922], [5.779, 6.495, 18.936], [3.773, 4.564, 22.56], [0.273, 9.814, 22.563], [10.63, 5.984, 16.733], [5.536, 9.259, 18.124], [0.274, 3.191, 24.029], [7.272, 0.752, 24.089], [2.023, 3.154, 22.075], [1.931, 4.748, 18.603], [10.645, 4.458, 20.472], [3.774, 6.002, 24.087], [3.846, 4.462, 20.432], [9.022, 8.404, 22.078], [5.525, 0.428, 22.271], [6.993, 0.772, 14.447], [5.938, 1.241, 19.166], [5.522, 5.678, 22.272], [7.259, 9.178, 20.287], [7.272, 9.814, 22.565], [7.103, 3.92, 16.624], [2.025, 7.149, 23.658], [5.022, 3.403, 16.278], [3.863, 9.628, 20.36], [10.564, 0.475, 18.731], [9.022, 0.428, 22.276], [3.536, 7.204, 19.756], [5.524, 1.899, 23.658], [8.677, 6.424, 19.278], [9.023, 1.9, 23.66], [5.522, 7.149, 23.661], [7.271, 6.003, 24.085], [8.823, 5.01, 14.873], [5.353, 2.908, 19.996], [3.551, 2.015, 19.742], [0.274, 0.752, 24.085], [2.024, 1.901, 23.658], [0.246, 9.658, 20.458], [3.629, 4.955, 16.683], [10.622, 5.657, 18.703], [7.272, 4.565, 22.56], [0.462, 2.054, 19.838], [0.274, 4.565, 22.559], [9.199, 4.095, 18.23], [7.259, 4.026, 20.253], [7.52, 7.293, 14.261], [9.178, 8.226, 19.985], [2.026, 5.679, 22.268], [9.526, 10.464, 15.575], [3.769, 8.443, 24.03], [9.022, 3.153, 22.076], [5.359, 8.263, 19.864], [7.015, 5.265, 13.838], [2.054, 7.962, 17.671], [8.482, 9.748, 13.947], [0.508, 3.719, 15.232], [3.32, 2.925, 14.725], [8.615, 1.318, 19.236], [5.266, 4.53, 14.433], [5.2, 8.485, 12.63], [7.364, 8.583, 12.576], [3.685, 7.279, 13.906], [3.896, 0.744, 14.943], [2.026, 7.243, 15.121], [2.028, 3.269, 20.034], [10.598, 8.765, 15.9], [5.336, 4.062, 18.34], [1.992, 10.372, 18.607], [5.697, 2.066, 14.925], [9.138, 6.867, 15.595], [1.861, 5.18, 15.663], [9.95, 3.946, 13.553], [10.298, 1.286, 16.926], [2.908, 5.348, 13.779], [9.216, 9.379, 18.392], [5.578, 9.932, 14.966], [9.235, 3.292, 16.253], [7.248, 1.136, 12.497], [7.315, 10.429, 18.47], [7.744, 10.315, 16.423], [6.255, 8.29, 15.926], [4.019, 0.492, 18.502]]}, "run_times": ["melt and quench of 2 cells with the learned potential PET-MAD, 64 runs (174 atoms): 2,165 to 7,647 s each on 4 vCPUs (AMD EPYC, Intel Xeon).", "r²SCAN relaxation, 128 runs (174 atoms): 92 to 1,336 s each on 16 vCPUs (AMD EPYC, Intel Xeon).", "HSE06 single point, 4 runs (174 atoms): 486 to 856 s each on 16 vCPUs (AMD EPYC, Intel Xeon)."]}